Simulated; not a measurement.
{"formula": "YMn6Ga6", "space_group": "Imm2", "property": "electric field gradients and quadrupole couplings", "method": {"name": "r²SCAN", "program": "dft", "known_error": "In our tests on 74 crystals, none a known magnet or with a U, 83 quadrupole couplings lay typically 10% from the measured ones, but small ones can be far off, and in four salts with nearly degenerate d orbitals Fe's Mössbauer splittings were mostly 1.6 to 3 times too large."}, "notes": ["The gradients are for atoms at rest. Vzz is the tensor's principal value of largest size. A coupling is the size of eQVzz/h, for the isotope's tabulated quadrupole moment Q (Stone, IAEA, INDC(NDS)-0833, 2021). A site's number counts its element's sites in the structure's order.", "The gradients are those of the magnetic state, whose order, uneven filling of the orbitals or slight distortion can give a site a gradient or an asymmetry that the structure's symmetry forbids. Where it makes a site's atoms differ, the largest is given. An NQR line leaves out the hyperfine field of that order, which would split it.", "The remaining notes are on the crystal's structure and ground state.", "r²SCAN can give a metal moments that are too large, or that the real one lacks, and can choose the wrong order.", "r²SCAN's large moments on Mn made several metals' volumes over 5% too large in our tests."], "caution": "Some of these results are doubtful; see the notes after them.", "structure": {"cell": {"a": 8.569, "b": 9.067, "c": 5.27}, "sites": [["Y", "2a", 0, 0, 0], ["Mn", "4c", 0.2437, 0, 0.4972], ["Mn", "8e", 0.2451, 0.2544, 0.7646], ["Ga", "4c", 0.3454, 0, 0.9799], ["Ga", "4d", 0, 0.1733, 0.5062], ["Ga", "4d", 0, 0.3471, 0.0395]], "relaxed_in": "r²SCAN", "starting_structure": "a calculated one from the Alexandria database"}, "values": {"sites": {"Y": {"Vzz_1e21_V_per_m2": 2.49, "asymmetry": 0.74}, "Mn1": {"Vzz_1e21_V_per_m2": -4.89, "asymmetry": 0.64, "isotope": "55Mn", "quadrupole_coupling_size_MHz": 39.1, "highest_NQR_line_MHz": 11.0}, "Mn2": {"Vzz_1e21_V_per_m2": -5.5, "asymmetry": 0.54, "isotope": "55Mn", "quadrupole_coupling_size_MHz": 43.9, "highest_NQR_line_MHz": 12.5}, "Ga1": {"Vzz_1e21_V_per_m2": -1.47, "asymmetry": 0.38, "Vzz_axis": "along its bonds to Ga and Y", "isotope": "69Ga", "quadrupole_coupling_size_MHz": 6.09, "highest_NQR_line_MHz": 3.12}, "Ga2": {"Vzz_1e21_V_per_m2": -9.26, "asymmetry": 0.86, "Vzz_axis": "along a", "isotope": "69Ga", "quadrupole_coupling_size_MHz": 38.3, "highest_NQR_line_MHz": 21.4}, "Ga3": {"Vzz_1e21_V_per_m2": -10.6, "asymmetry": 0.78, "Vzz_axis": "along a", "isotope": "69Ga", "quadrupole_coupling_size_MHz": 43.9, "highest_NQR_line_MHz": 24.1}}}, "ground_state": {"method": "r²SCAN", "program": "dft", "energy_above_hull_meV_per_atom": 33, "magnetic_order": "antiferromagnetic"}, "notes_on_the_results": {"notes": ["By Löwdin's projections, Ga1's p orbital along the axis of Vzz holds 0.81 electrons, and the two across it 0.82 each on average; Ga2's p orbital along the axis of Vzz holds 1.04 electrons, and the two across it 0.78 each on average; Ga3's p orbital along the axis of Vzz holds 1.02 electrons, and the two across it 0.72 each on average. These counts move charge from anions to cations, so they compare only between sites with like neighbours, and to about 0.03 electron. In our tests such counts followed large changes of a gradient, but not always those of about 10%.", "At Y, Mn1 and Mn2, a coarser mesh of k-points may change the gradient by up to a quarter, or by 0.04 × 10²¹ V/m² where it is small.", "Where the asymmetry is near 1, Vzz's sign and axis say little.", "The remaining notes are on the crystal's structure and ground state.", "The crystal's relaxation began in space group Immm with 13 atoms in the primitive cell, and didn't keep that symmetry."]}, "run_times": {"this_property": ["r²SCAN single point with electric field gradients, 2 runs (26 atoms, spin-polarised): 67 s (128 k-points) and 4.0 min (250 k-points) on 16 vCPUs.", "r²SCAN single point (26 atoms, 224 k-points, spin-polarised): 2.1 min on 16 vCPUs (AMD EPYC).", "Together these used 1.9 vCPU-hours."]}}